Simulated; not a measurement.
{"formula": "ScMn2B2", "space_group": "I4/mmm", "property": "magnetocrystalline anisotropy and orbital moments", "method": {"name": "r²SCAN with spin–orbit coupling, in the projected form, by second variation, summed by tetrahedra", "program": "dft", "known_error": "On 20 ferromagnetic metals in our tests, given their measured structures and orders, it had the measured easy direction for 16 and the anisotropy constant within a factor of two for 10, but another order can reverse its sign. r²SCAN has no unique form for spins that can tilt. On 60 random magnets with small cells, in the DFT code but with smearing, older PAW data and coarser k-meshes, the spin–orbit part in its multicollinear form, which we trust less, differed from the projected form's by a median of 21%, and had the other sign for 6. In the projected form, second variation came within 10% of self-consistent runs for 56 of the 58 of those that had both."}, "notes": ["In the calculated order, spins are opposed in all of the Mn–Mn pairs at 2.44 Å and in none at 3.45 Å. The real crystal's pattern can be another.", "The anisotropy is for 0 K, and includes the dipolar energy. We haven't tested the orbital moments against measurements.", "The remaining notes are on the crystal's structure and ground state.", "r²SCAN can give a metal moments that are too large, or that the real one lacks, and can choose the wrong order."], "structure": {"cell": {"a": 3.448, "c": 9.24}, "sites": [["Sc", "2a", 0, 0, 0], ["Mn", "4d", 0, 0.5, 0.25], ["B", "4e", 0, 0, 0.4034]], "relaxed_in": "r²SCAN", "starting_structure": "a calculated one, made by putting other elements into a structure from the Materials Project or the Crystallography Open Database and relaxing it with the learned potential PET-OMat"}, "values": {"anisotropy_constant_MJ_per_m3": 0.45, "anisotropy_energy_meV_per_magnetic_atom": 0.078, "easy_axis": "c", "direction_is_clear_of_the_k_point_error": true, "orbital_moments_μB": {"spins along c": {"Mn": 0.008}, "spins along a": {"Mn": 0.006}}}, "ground_state": {"method": "r²SCAN", "program": "dft", "energy_above_hull_meV_per_atom": 53, "magnetic_order": "antiferromagnetic"}, "notes_on_the_results": {"notes": ["Spin–orbit coupling is added to the collinear state by second variation. In r²SCAN the spin moments within atomic spheres are Mn ±2.45 μB.", "The easy axis is c. Spins at right angles to it, along a, cost 0.078 meV per magnetic atom more, so K = 0.45 MJ/m³, to within about 0.05 from the k-points and how they are summed.", "In meV per magnetic atom, the energy along a less that along c is made of +0.030 from spin–orbit coupling in second variation with smearing, +0.001 from removing the smearing and +0.047 from the dipolar fields between the atoms (without a sample's shape). Half the change in each element's spin–orbit energy is Sc +0.005, Mn +0.023, B +0.001. That splits what two elements cause together equally between them, and would add up to the first part if second order were exact.", "Orbital moments are means over a site's atoms, projected on orthogonalised (Löwdin) atomic orbitals, in second variation, and positive where parallel to the atom's spin.", "The dipolar part is summed over the spin density of the run without spin–orbit coupling. It leaves out each atom's field on itself, taking an atom to be all the points that lie nearest to it. With touching spheres as the atoms, it would be +0.049 meV per magnetic atom, in place of +0.047.", "In its projected form, r²SCAN sees the spin density only along the direction that is being tested, so a tilt of the spins away from that direction has no exchange field.", "The finest k-mesh has 23,328 points. The directions' energies are summed on it by tetrahedra, which have no smearing but converge more slowly with the k-mesh. The density, the spin and orbital moments and the elements' shares have a Gaussian smearing of 0.1 eV. The PAW data and the cutoff, of 528 eV, are the defaults of the DFT code."]}, "run_times": {"this_property": ["r²SCAN single point (5 atoms, 864 k-points, spin-polarised): 15 s on 4 vCPUs (Intel Xeon).", "NumPy and SciPy, dipolar sum over the spin density: 3 s on 4 vCPUs (Intel Xeon).", "r²SCAN single point with force-theorem magnetic anisotropy, continued from the converged state, 2 runs (5 atoms, 864 k-points, spin-polarised): 2.1 min (6,912-point k-mesh for the non-self-consistent bands) and 4.5 min (23,328-point k-mesh for the non-self-consistent bands) on 4 vCPUs (Intel Xeon).", "Together these used 28 vCPU-minutes."]}}